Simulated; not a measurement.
{"formula": "AcP2O6Cl", "space_group": "C2/c", "property": "relaxed structure and formation energy", "method": {"name": "r²SCAN", "program": "dft", "known_error": "On oxides and halides in our tests, it missed measured formation enthalpies by 0.07 eV per atom and volumes by 1% on average."}, "notes": ["The values with spin–orbit coupling rest on a further run, with no atom moved. All the others leave it out.", "The hull is built from a list of measured and predicted phases of these elements, in the same method. Most of those were relaxed by a learned potential and then loosely by DFT, which in a few left the potential's cell as it was.", "A label such as O1 counts that element's sites, in the structure's order.", "The formation energy is relative to fcc Ac, black P (measured enthalpies usually start from red P or else from white P, which lies higher), O₂ molecules and Cl₂ molecules.", "Our list of phases has no other structure of this formula, so none was compared.", "Actinium has no stable isotope, so this crystal is radioactive.", "The gap in r²SCAN is typically 20 to 30% too narrow, by our tests."], "caution": "Some of these results are doubtful; see the notes after them.", "values": {"formation_energy_eV_per_atom": -2.716, "energy_above_hull_meV_per_atom": 49, "cohesive_energy_eV_per_atom": 5.58, "band_gap_eV": 5.14, "gap_is_direct": true, "least_direct_gap_eV": 5.14, "density_g_per_cm3": 4.71, "volume_Å3_per_atom": 14.81, "magnetic_order": "none", "formation_energy_with_spin_orbit_eV_per_atom": -2.713, "band_gap_with_spin_orbit_eV": 5.13, "least_direct_gap_with_spin_orbit_eV": 5.13, "dimensions_of_bonding": 3, "is_polar": false, "nearest_neighbours_Å": {"P–O": 1.48, "Ac–O": 2.51, "Ac–Cl": 2.87}, "neighbours": {"Ac": "6 O (2 at 2.51, 2 at 2.84 and 2 at 2.85 Å, the nearest two 130° apart) and 2 Cl at 2.87 Å [2 more O at 3.67 Å]", "P": "4 O at 1.48 to 1.60 Å", "O1": "1 P at 1.51 Å and 2 Ac at 2.84 and 2.85 Å", "O2": "2 P at 1.59 and 1.60 Å (132° apart)", "O3": "1 P at 1.48 Å and 1 Ac at 2.51 Å", "Cl": "2 Ac at 2.87 Å (102° apart)"}, "lowest_mixture_of_other_formulas": [{"formula": "AcP3O9", "space_group": "C222_1", "share_of_atoms": 0.867, "formation_energy_eV_per_atom": -2.745, "structure_is_by_analogy": true}, {"formula": "AcCl3", "space_group": "P6_3/m", "share_of_atoms": 0.133, "formation_energy_eV_per_atom": -2.89, "structure_is_from": "the Materials Project"}], "energy_above_that_mixture_meV_per_atom": 49}, "structure": {"cell": {"a": 12.301, "b": 10.821, "c": 4.454, "beta": 92.03}, "sites": [["Ac", "4e", 0, 0.2777, 0.25], ["P", "8f", 0.2308, 0.4128, 0.81], ["O", "8f", 0.1125, 0.3795, 0.7603], ["O", "8f", 0.2491, 0.4566, 1.1494], ["O", "8f", 0.1852, 0.1795, 0.2586], ["Cl", "4e", 0, 0.8891, 0.25]], "relaxed_in": "r²SCAN", "before_relaxation": {"source": "a calculated one from the Alexandria database", "space_group": "C2/c", "cell": {"a": 12.465, "b": 12.228, "c": 4.873, "beta": 102.71}, "sites": [["Ac", "4e", 0, 0.2042, 0.25], ["P", "8f", 0.1989, 0.4227, 0.6519], ["O", "8f", 0.0977, 0.3542, 0.5495], ["O", "8f", 0.1902, 0.4691, 0.958], ["O", "8f", 0.1917, 0.1314, 0.3225], ["Cl", "4e", 0, 0.9143, 0.25]]}}, "notes_on_the_results": {"notes": ["DFT reaches this structure both by itself and after a learned potential has taken the relaxation's first steps. No distortion of lower symmetry was looked for, except any that an order of spins or orbitals brings, so the crystal may be unstable against one.", "The crystal's relaxation moved far from the starting structure.", "Through its 6 O and 2 Cl, Ac shares faces with 2 Ac, and corners with 6 P. Through its 4 O, P shares corners with 3 Ac and 2 P (P–O–P 132°).", "No moments survive from a start with parallel spins.", "The band gap is direct, at Γ."]}, "run_times": {"relaxation_and_ground_state": ["The learned potential PET-MAD, first guess at the structure, which DFT may not use (20 atoms): 21 s on 4 vCPUs (AMD EPYC).", "r²SCAN single point, 3 runs (20 atoms): from 21 s (24 k-points) to 86 s (30 k-points, spin-polarised) on 4 vCPUs (Intel Xeon), summing to 2.7 min.", "r²SCAN single point (20 atoms, 150 k-points): 20 s on 16 vCPUs (Intel Xeon).", "r²SCAN relaxation, 3 runs (20 atoms): from 10 s (24 k-points, 2 steps) to 2.4 min (24 k-points, 24 steps) on 16 vCPUs (Intel Xeon), summing to 3.6 min.", "r²SCAN single point with band energies (20 atoms, 36 k-points, bands at 88 k-points): 26 s on 16 vCPUs (Intel Xeon).", "r²SCAN single point with band energies (20 atoms, 36 k-points, bands at 5 k-points): 31 s on 4 vCPUs (Intel Xeon).", "r²SCAN+SOC single point with band energies (20 atoms, 24 k-points, bands at 11 k-points): 53 s on 16 vCPUs (Intel Xeon).", "Together these used 99 vCPU-minutes."]}}